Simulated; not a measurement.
{"formula": "Na2S", "space_group": "Fm-3m", "property": "point defect", "of": {"defect": "Ca on Na's site"}, "method": {"name": "DD-RSH-CAM supercell at one k-point, with the atoms held where r²SCAN left them after a search in PBEsol, and corrected for its size", "program": "VASP 6.6.1, with our DFT code for the band gap and the permittivities, and pydefect 0.10.1 for the correction", "known_error": "Seventeen donors' levels were 0.19 eV from measured ones on average, but the six deeper than 0.1 eV were 0.4 off and the worst 1.7."}, "notes": ["Charges from +1 to −1 were calculated, in a supercell of 48 atoms whose images lie 11.3 Å apart. There, at one mean-value k-point, away from Γ, VASP relaxed ten defect structures with PBEsol, and then, with r²SCAN, the best at each charge that the defect held. A relaxation stops, often at its first step in the second functional, once it is predicted to gain under 4 meV more in the first or 8 meV in the second, and that gain is counted. One that runs out of steps may have up to 50 meV left. The size correction (after Kumagai and Oba) uses a static permittivity of 6.2.", "Only the nearest neighbours are listed, so longer bonds may be left out.", "A shallow level's depth isn't the hybrid's own, since the model takes its mass and permittivity from the study in r²SCAN.", "The remaining notes are on the crystal's structure and ground state.", "The gap in r²SCAN is typically 20 to 30% too narrow, by our tests."], "caution": "Some of these results are doubtful; see the notes after them.", "structure": {"cell": {"a": 6.509}, "sites": [["Na", "8c", 0.25, 0.25, 0.25], ["S", "4a", 0, 0, 0]], "relaxed_in": "r²SCAN", "starting_structure": "a measured one from the Crystallography Open Database"}, "values": {"host_band_gap_eV": 4.94, "stable_charges": [1, 0], "transition_levels": [{"charges": "+1/0", "above_valence_band_eV": 4.83, "below_conduction_band_eV": 0.11, "kind": "shallow donor"}]}, "ground_state": {"method": "r²SCAN", "program": "our DFT code", "energy_above_hull_meV_per_atom": 0, "magnetic_order": "none"}, "notes_on_the_results": {"notes": ["VASP then ran DD-RSH-CAM on two of the defect's structures and on the perfect cell, with the atoms held. Those are the states that were stable in r²SCAN or might become so, and the hybrid hasn't tested any other charge. The valence-band top is the perfect cell's highest level, moved by r²SCAN's step from its k-point to the true top, and the gap of 4.9 eV is DD-RSH-CAM's by our DFT code. DD-RSH-CAM's share of exact exchange falls from 100% at short range to 31% at long range, which is the inverse of the crystal's electronic permittivity, and is half way between at 0.4 Å.", "As the Fermi level rises through the gap, the defect's charge goes from +1 to 0. (+1/0) is shallow: no deeper state of its electron was found, and a hydrogen-like model with a calculated band mass of 0.32 free-electron masses binds it by roughly 0.11 eV. No negative state was found to be stable in the gap.", "Counting from the valence-band top, the study from r²SCAN's energies, in HSE06's gap of 3.5 eV, has (+1/0) shallow, about 0.11 eV from the conduction-band bottom by a hydrogen-like model.", "At a charge of +1, it has 4 S at 2.75 Å and 6 Na at 3.38 Å, where Na had 4 S at 2.82 Å and 6 Na at 3.25 Å.", "In DD-RSH-CAM some of the charge is in a band at a charge of 0, so that state is left out.", "At a charge of −1 the extra electrons spread widely from each of the search's usual starting structures that settled in PBEsol, whose conduction band lies too low. So four distorted starting structures were relaxed again at a k-point where that band lies 0.99 eV higher. None gave a settled structure with those electrons localised in the gap. A DX centre isn't ruled out.", "These further numbers aren't settled. A state at a charge of 0 isn't counted, since some of the charge is in a band. If it is counted, then by DD-RSH-CAM's own states, at +1 and 0, (+1/0) lies 0.40 eV below the conduction-band bottom. The energy of so spread an electron depends on the cell. At its one k-point, the perfect crystal's lowest empty level lies 0.56 eV above the conduction-band bottom, and the electron gains up to 0.54 eV by exchange with itself.", "The remaining notes are on the crystal's structure and ground state.", "Learned potentials relaxed some other structures of this formula and put them higher, and DFT didn't calculate them, so one may still be lower."]}, "run_times": {"this_property": ["Our DFT code, r²SCAN DFPT permittivity and Born charges with their ground state (3 atoms, 5×5×5 k-mesh, further k-points of its own for the field's response): 9 s on 4 vCPUs (AMD EPYC).", "Our DFT code, RPA@r²SCAN dielectric matrix at one q-point with its ground state (3 atoms, 2×2×2 k-mesh, 619 empty bands, 150 eV screening cutoff): 5 s on 4 vCPUs (AMD EPYC).", "Our DFT code, DD-RSH-CAM single point (3 atoms, 4×4×4 k-mesh): 5 s on 16 vCPUs (AMD EPYC).", "Our DFT code, DD-RSH-CAM's screened stand-in single point with band energies (3 atoms, 4×4×4 k-mesh, bands at 1 k-point): 6 s on 16 vCPUs (AMD EPYC).", "Our DFT code, r²SCAN single point (3 atoms, 5×5×5 k-mesh): 5 s on 4 vCPUs (AMD EPYC).", "Our DFT code, HSE06 single point with band energies (3 atoms, 4×4×4 k-mesh, bands at 1 k-point): 8 s on 16 vCPUs (AMD EPYC).", "Our DFT code, r²SCAN single point with band energies (3 atoms, 7×7×7 k-mesh, bands at 4 k-points): 5 s on 4 vCPUs (AMD EPYC).", "Our DFT code, r²SCAN DFPT Γ-point phonons, permittivity and Born charges with their ground state (3 atoms, 5×5×5 k-mesh, further k-points of its own for the field's response): 16 s on 4 vCPUs (Intel Xeon).", "pydefect, finite-size charge corrections, 10 runs: 2 to 4 s each on 4 vCPUs, summing to 30 s.", "Its runs, timed or not, include those on the perfect crystal, and the semilocal search for the defect's structures."]}}